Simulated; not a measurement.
{"formula": "(C2H6OS)(CH2Cl2)", "space_group": "P-1", "property": "band gap", "method": {"name": "HSE06, without phonons or spin–orbit coupling, but for the values that name the coupling", "program": "dft", "known_error": "In our tests on crystals of molecules or rare-gas atoms, HSE06's gap was 2 to 4.6 eV narrower than our G₀W₀'s and 3.8 narrower than one measured band gap, though 0.3 above one edge of absorption."}, "notes": ["HSE06's band edges were sought on its k-mesh, at points where the ground state's bands lie at or near their edges, and where its own levels pointed to a narrower gap. So a place that symmetry doesn't fix is usually taken from those bands, and is only rough.", "Coordinates of k are in the reciprocal axes of the conventional cell."], "values": {"band_gap_eV": 5.24, "gap_type": "indirect, but nearly direct", "valence_top_at": "near k = (−0.17, 0.39, 0.25)", "conduction_bottom_at": "near k = (0.08, −0.33, 0.24)", "least_direct_gap_eV": 5.27, "least_direct_gap_at": "near k = (0.05, −0.39, 0.28)", "band_gap_with_spin_orbit_eV": 5.24}, "structure": {"cell": {"a": 6.628, "b": 7.522, "c": 7.705, "alpha": 80.47, "beta": 79.09, "gamma": 65.64}, "sites": [["C", "2i", 0.0395, 0.4226, 0.2775], ["C", "2i", 0.2345, 0.0318, 0.8546], ["C", "2i", 0.4052, 0.47, 0.325], ["H", "2i", 0.0523, 0.44, 0.6619], ["H", "2i", 0.0568, 0.5963, 0.8131], ["H", "2i", 0.0837, 0.2973, 0.3781], ["H", "2i", 0.1136, 0.154, 0.9261], ["H", "2i", 0.2924, 0.8929, 0.9365], ["H", "2i", 0.2861, 0.605, 0.3804], ["H", "2i", 0.4355, 0.3439, 0.4248], ["H", "2i", 0.438, 0.5173, 0.7339], ["O", "2i", 0.2226, 0.6181, 0.0281], ["S", "2i", 0.2924, 0.429, 0.1484], ["Cl", "2i", 0.0965, 0.0045, 0.6891], ["Cl", "2i", 0.47, 0.0876, 0.7574]], "relaxed_in": "r²SCAN+rVV10", "starting_structure": "a measured one from the Crystallography Open Database"}, "ground_state": {"method": "r²SCAN+rVV10", "program": "dft", "energy_above_hull_meV_per_atom": 179, "band_gap_eV": 4.04, "magnetic_order": "none"}, "notes_on_the_results": {"notes": ["At their nearest, the two edges' k-points lie 0.29 Å⁻¹ apart.", "Spin–orbit coupling doesn't change the gap in r²SCAN on this structure, and so is taken not to change HSE06's.", "The remaining notes are on the crystal's structure and ground state.", "Its volume ends 7% smaller than in the measured structure from which it began. The calculation leaves out thermal and zero-point expansion."]}, "run_times": {"this_property": ["HSE06 single point with band energies (30 atoms, 18 k-points, bands at 9 k-points): 22 s on 16 vCPUs (AMD EPYC).", "r²SCAN single point, 2 runs (30 atoms): 5 s (36 k-points) and 11 s (120 k-points) on 16 vCPUs (AMD EPYC).", "r²SCAN single point with band energies, 3 runs (30 atoms, 36 k-points): from 7 s (bands at 30 k-points) to 12 s (bands at 141 k-points) on 16 vCPUs (AMD EPYC), summing to 28 s.", "r²SCAN+SOC single point with band energies (30 atoms, 36 k-points, with a search for the band edges over many further k-points): 18 s on 16 vCPUs (AMD EPYC).", "Together these used 22 vCPU-minutes.", "Of these, the runs added for a study of the band edges with spin–orbit coupling (methods run: r²SCAN, r²SCAN+SOC) used 17 vCPU-minutes.", "A calculation may also rest on runs that weren't added for it."]}}